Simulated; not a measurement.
{"formula": "Sc6Zn5Ge", "space_group": "Cmmm", "property": "Bader charges", "method": {"name": "r²SCAN, with Bader's analysis of the density", "program": "our DFT code", "known_error": "In our tests on over 100 crystals, our DFT code's and VASP's mean charges of an element differed by 0.01 e in the median, and by about 0.3 e at most, in perchlorates, where our DFT code's match a calculation with all the electrons."}, "notes": ["Sites are numbered by element in the order of the structure's list, and are given only where an element's atoms differ by 0.05 e or more.", "A Bader charge is not an oxidation state: in a salt it's usually smaller, and in an alloy it also counts how the atoms share the space.", "Our own script averages the atoms' charges, and gives any maximum of the density on a bond between two like atoms of a non-metal or metalloid to those atoms.", "Electrons between the atoms, as in an electride, count as an atom's unless the density has a maximum there."], "values": {"mean_charges_e": {"Sc": 1.43, "Zn": -1.34, "Ge": -1.89}, "charges_of_unlike_sites_e": {"Zn1": -1.34, "Zn2": -1.41, "Zn3": -1.28}, "mean_basin_volumes_Å3": {"Sc": 12.2, "Zn": 23.8, "Ge": 28.6}}, "structure": {"cell": {"a": 4.707, "b": 14.202, "c": 6.608}, "sites": [["Sc", "4k", 0, 0, 0.2525], ["Sc", "8n", 0, 0.3342, 0.2479], ["Zn", "2b", 0.5, 0, 0], ["Zn", "4i", 0, 0.1663, 0], ["Zn", "4j", 0, 0.1771, 0.5], ["Ge", "2c", 0.5, 0, 0.5]], "relaxed_in": "r²SCAN", "starting_structure": "a calculated one from the Alexandria database"}, "ground_state": {"method": "r²SCAN", "program": "our DFT code", "energy_above_hull_meV_per_atom": 39, "magnetic_order": "none"}, "run_times": {"this_property": ["Our DFT code, r²SCAN single point with Bader charges (12 atoms, 432 k-points): 16 s on 16 vCPUs (AMD EPYC)."]}}